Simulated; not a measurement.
{"formula": "Gd0.5Bi0.5VO4", "space_group": "I4_1/amd", "property": "random alloy", "of": {"alloy": "Gd1-xBixVO4", "x": 0.5}, "method": {"name": "r²SCAN on a special quasirandom cell of 96 atoms, at 0 K and without the entropy of mixing; the gap is HSE06's without spin–orbit coupling, from that cell's highest filled level to its lowest empty one", "program": "The DFT code, and icet 4.0 for the arrangement", "known_error": "In our tests on 35 oxides of early transition metals to which it gave over 4 eV, HSE06's gap was always wider than the measured one, mostly an edge of absorption, by 1.0 eV on average."}, "notes": ["The gap is that of one small arrangement, whose outermost levels may lie on a few atoms, so it can differ in a larger cell.", "In our tests two codes' mixing energies differed by up to 1.3 meV per atom, which here would be 0.03 eV in the interaction parameter.", "r²SCAN can choose the wrong magnetic order for an end member, or give one to a crystal that really has none.", "Spin–orbit coupling is left out, which may narrow the gap.", "The distances are means over each shared site's 8 nearest atoms."], "caution": "Some of these results are doubtful; see the notes after them.", "structure": {"origin_choice": 2, "cell": {"a": 7.26, "c": 6.391}, "sites": [[{"Gd": 0.5, "Bi": 0.5}, "4a", 0, 0.75, 0.125], ["V", "4b", 0, 0.25, 0.375], ["O", "16h", 0, 0.0684, 0.2044]], "relaxed_in": "r²SCAN", "starting_structure": "one between the relaxed GdVO4 and BiVO4, both begun in the structure of GdVO4, which is a measured one from the Crystallography Open Database"}, "values": {"band_gap_eV": 4.18, "mixing_energy_meV_per_atom": 1.3, "interaction_parameter_eV_per_shared_site": 0.032, "formation_energy_eV_per_atom": -2.682, "net_spin_moment_μB_per_atom": 0.0, "mean_sizes_of_spin_moments_in_atomic_spheres_μB": {"Gd": 6.88}, "density_g_per_cm3": 5.88, "volume_Å3_per_atom": 14.03, "volume_above_vegards_law_percent": 0.0, "mean_nearest_neighbour_distances_Å": {"Gd–O": 2.41, "Bi–O": 2.44}}, "measured": ["Measured on undoped GdV2BiO8 (alloy, I41/amd): band gap 2.6 eV (diffuse reflectance)."], "ground_state": {"method": "r²SCAN", "program": "dft", "energy_above_hull_meV_per_atom": 1}, "notes_on_the_results": {"notes": ["The cell's spins were started in the antiferromagnetic order that was found for GdVO4. No other start was tried, so a lower state may exist, and a real alloy's spins may be disordered. The mixing energy is taken from each end member's own lowest state, which for BiVO4 has no moments.", "The structure is the supercell's average, in GdVO4's symmetry, and the atoms lie up to 0.05 Å from its sites. A learned potential took the relaxation's first steps, and DFT finished it.", "The formation energy is relative to rhombohedral Bi, ferromagnetic hcp Gd, bcc V and O₂ molecules.", "Another structure of this formula, one built by analogy with a form of SmBiV₂O₈, in space group I-4m2, lies 1 meV per atom above the crystal, which counts as a tie, and has nearly the same volume."]}, "run_times": {"this_property": ["r²SCAN single point, 10 runs (spin-polarised): from 5 s (12 atoms, 4×4×4 k-mesh) to 24 s (12 atoms, 6×6×6 k-mesh) on 4 vCPUs, summing to 2.2 min.", "r²SCAN relaxation, 2 runs (12 atoms, spin-polarised, 6 steps): 19 s (4×4×4 k-mesh) and 19 s (32 k-points) on 4 vCPUs (Intel Xeon).", "r²SCAN single point with band energies (12 atoms, 6×6×6 k-mesh, bands at 60 k-points, spin-polarised): 14 s on 16 vCPUs (AMD EPYC).", "r²SCAN single point with band energies (12 atoms, 6×6×6 k-mesh, bands at 4 k-points, spin-polarised): 25 s on 4 vCPUs (Intel Xeon 6975P-C).", "The learned potential PET-OMat, first guess at the structure, which DFT may not use (12 atoms): 9 s on 4 vCPUs (AMD EPYC).", "r²SCAN single point, 3 runs (12 atoms): from 9 s (6×6×6 k-mesh) to 12 s (4×4×4 k-mesh, spin-polarised) on 4 vCPUs (Intel Xeon), summing to 32 s.", "r²SCAN single point (96 atoms, 3×3×3 k-mesh, spin-polarised): 4.7 min on 16 vCPUs (Intel Xeon).", "r²SCAN relaxation, 3 runs (12 atoms): from 7 s (32 k-points, 2 steps) to 17 s (45 k-points, 6 steps) on 4 vCPUs (Intel Xeon), summing to 36 s.", "r²SCAN relaxation (96 atoms, 8 k-points, spin-polarised, 5 steps): 3.2 min on 16 vCPUs (Intel Xeon).", "r²SCAN single point with band energies, 3 runs (12 atoms, 4×4×4 k-mesh): from 8 s (bands at 17 k-points) to 18 s (bands at 32 k-points) on 4 vCPUs (Intel Xeon), summing to 39 s.", "r²SCAN single point with band energies, 2 runs (96 atoms, 3×3×3 k-mesh, spin-polarised): 8.6 min (bands at 8 k-points) and 12 min (bands at 36 k-points) on 16 vCPUs (Intel Xeon).", "The learned potential PET-OMat, relaxations of the shaken end members, with the choice of their supercell (96 atoms): 41 s on 4 vCPUs (AMD EPYC).", "icet and the learned potential PET-OMat, search for a special quasirandom structure, and its relaxation to start DFT from (96 atoms): 17 s on 4 vCPUs (Intel Xeon).", "HSE06 single point (96 atoms, 8 k-points, spin-polarised): 6.2 min on 32 vCPUs (Intel Xeon).", "Together these used 11 vCPU-hours.", "Its runs, timed or not, include those on its pure end members."]}}